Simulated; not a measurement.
{"formula": "MgZnSe2", "space_group": "I-42d", "property": "point defect", "of": {"defect": "Tb on Zn's site"}, "method": {"name": "HSE06 supercell at one k-point, with the atoms held where r²SCAN+rVV10 left them after a search in PBEsol, and corrected for its size, with the 4f electrons of Tb held in the core, as many as Tb³⁺ has", "program": "VASP 6.6.1, with our DFT code for the band gap and the permittivities, and pydefect 0.10.1 for the correction", "known_error": "This sort of defect wasn't checked systematically, but donors' levels deeper than 0.1 eV were 0.3 eV from measured ones on average, and anion vacancies' 0.5 eV; any level at which the 4f shell of Tb gains or loses an electron is missing, and so is any charge that needs one."}, "notes": ["Charges from +1 to −1 were calculated, in a supercell of 48 atoms whose images lie 10.8 Å apart. There, at one mean-value k-point, away from Γ, VASP relaxed eight defect structures with PBEsol, and then, with r²SCAN+rVV10, the best at each charge that the defect held. A relaxation stops, often at its first step in the second functional, once it is predicted to gain under 4 meV more in the first or 8 meV in the second, and that gain is counted. One that runs out of steps may have up to 50 meV left. The size correction (after Kumagai and Oba) uses a static permittivity of 7.8 to 7.9 by axis.", "The 4f electrons of Tb are held in the core, so any band edge, level or trapping that they would bring is left out.", "Only the nearest neighbours are listed, so longer bonds may be left out.", "The remaining notes are on the crystal's structure and ground state.", "The gap in r²SCAN+rVV10 is typically 20 to 30% too narrow, by our tests."], "caution": "Some of these results are doubtful; see the notes after them.", "values": {"host_band_gap_eV": 3.06, "stable_charges": [1, 0], "transition_levels": [{"charges": "+1/0", "above_valence_band_eV": 3.02, "below_conduction_band_eV": 0.04, "kind": "shallow donor"}]}, "structure": {"cell": {"a": 5.8, "c": 11.514}, "sites": [["Mg", "4a", 0, 0, 0], ["Zn", "4b", 0, 0, 0.5], ["Se", "8d", 0.2657, 0.25, 0.125]], "relaxed_in": "r²SCAN+rVV10", "starting_structure": "a calculated one from the Alexandria database"}, "ground_state": {"method": "r²SCAN+rVV10", "program": "our DFT code", "energy_above_hull_meV_per_atom": 25, "magnetic_order": "none"}, "notes_on_the_results": {"notes": ["VASP then ran HSE06 on four of the defect's structures and on the perfect cell, with the atoms held. Those are the states that were stable in r²SCAN or might become so, and the hybrid hasn't tested any other charge. The valence-band top is the perfect cell's highest level, moved by r²SCAN's step from its k-point to the true top, and the gap of 3.1 eV is HSE06's by our DFT code.", "As the Fermi level rises through the gap, the defect's charge goes from +1 to 0. (+1/0) is shallow: no deeper state of its electron was found, and a hydrogen-like model with a calculated band mass of 0.18 free-electron masses binds it by roughly 0.04 eV. No negative state was found to be stable in the gap (though −1 misses by only 0.01 eV).", "Counting from the valence-band top, the study from r²SCAN+rVV10's energies, in the same gap, has (+1/−1) at 2.93 eV.", "At a charge of +1, it has 4 Se at 2.71 Å, where Zn had 4 Se at 2.45 Å.", "A shallow level's depth isn't the hybrid's own, since the model takes its mass and permittivity from the study in r²SCAN. HSE06 often makes so wide a gap too narrow, by a few tenths of an eV or, in the widest, by over 2 eV, so levels may lie further from one edge or both than is given, and one just inside the true gap may be missed.", "Another form of this crystal is 1 meV per atom lower, so this one may be unstable to a distortion that this supercell can't hold."]}, "run_times": {"this_property": ["Our DFT code, r²SCAN single point, 2 runs (8 atoms): 7 s (75 k-points) and 12 s (200 k-points) on 4 vCPUs (AMD EPYC).", "Our DFT code, r²SCAN single point with band energies, 3 runs (8 atoms): from 9 s (75 k-points, bands at 3 k-points) to 16 s (75 k-points, bands at 49 k-points) on 4 vCPUs (AMD EPYC), summing to 34 s.", "Our DFT code, HSE06 single point (8 atoms, 75 k-points): 32 s on 16 vCPUs (AMD EPYC).", "Our DFT code, r²SCAN DFPT Γ-point phonons, permittivity and Born charges with their ground state (8 atoms, 75 k-points, further k-points of its own for the field's response): 28 s on 16 vCPUs (AMD EPYC).", "pydefect, finite-size charge corrections, 15 runs: 2 to 4 s each on 4 vCPUs, summing to 50 s.", "Its runs, timed or not, include those on the perfect crystal, and the semilocal search for the defect's structures."]}}